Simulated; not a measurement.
{"series": "Ni(Me-amd)2* → Ni(Me-amd)* + Me-amd* (Me-amd is N,N'-dimethylacetamidinate, C4H9N2) on NiAl(110)", "what_changes": "the layer that covers the face", "about": "These values are gathered from the members' own records, and the series may have further members that aren't given here. A pair of members is compared in the methods that have both. The methods disagree on it if two put it in opposite orders, each by more than any stated margin, and it's otherwise too close to tell if one is within that margin. Signs are counted likewise. A percentage is null where the mean size is within the margin. Agreement between methods doesn't show that they're right.", "quantities": [{"quantity": "the top above the free molecule, in eV", "methods_and_checks": ["Plane-wave PAW DFT. rev-vdW-DF2 made the structures and vibrations, from starts that learned potentials proposed, and r²SCAN+rVV10, optB88-vdW and RPBE are single points on those structures. optB88-vdW is close kin to rev-vdW-DF2, so their agreement shows little. RPBE has no dispersion, so it binds large fragments too weakly, to the slab and to each other. A star marks what is adsorbed. Energies are electronic, with no zero-point energy unless they say so. PET-MAD ran with D3 dispersion. A covered cell keeps its whole layer, and no barrier to getting through that is counted. Against 15 barriers of small molecules on Ru, Rh, Ir and NiAl, derived from measurements (three are those of functionals that match molecular beams, one of them RPBE), the mean absolute error was 0.41 eV (46% of the mean size) in rev-vdW-DF2, 0.50 (55%) in r²SCAN+rVV10, 0.35 (39%) in optB88-vdW and 0.16 (18%) in RPBE. On average rev-vdW-DF2 put the 7 from the gas 0.56 eV (77%) too low, the 5 splittings on the surface 0.29 eV (31%) too low and the 3 recombinations 0.28 eV (22%) too high. In rev-vdW-DF2, 29 differences between them of over 0.2 eV (0.87 on average) were 58% off, and 86% had the right sign. So rev-vdW-DF2 missed our pass mark (0.2 eV and 25%, with differences under 50% off and 85% right in sign). RPBE met it. Trends between faces are barely tested. No measured case had a halogen, a precursor or a large ligand, or was on Mo or a silicide. That check is of clean faces. Among spectators only two values were checked, water's binding among O on Ru and CO's barrier to burning among O on Rh (with 0.44 of a layer, against the measured 0.5), and the mean absolute error was 0.18 eV (20% of the mean size) in rev-vdW-DF2, 0.33 (37%) in r²SCAN+rVV10, 0.18 (21%) in optB88-vdW and 0.27 (30%) in RPBE. These are too few for a pass."], "members": [{"member": "none", "rev-vdW-DF2": -2.91, "r²SCAN+rVV10": -2.96, "optB88-vdW": -3.12, "RPBE": -0.6}, {"member": "CH3CH(CH2)CH3*, 3 in the cell, or 1.8 a nm² (CH3CH(CH2)CH3 is isobutyl, C4H9)", "rev-vdW-DF2": -2.53, "r²SCAN+rVV10": -2.43, "optB88-vdW": -2.97, "RPBE": -0.16}, {"member": "Me-amd*, 4 in the cell, or 2.4 a nm² (Me-amd is N,N'-dimethylacetamidinate, C4H9N2)", "note": "The Ni–N distance is already 2.32 Å in the minimum before this saddle, which is past what counts as a bond. Its own record lists doubts.", "rev-vdW-DF2": -1.07, "r²SCAN+rVV10": -1.32, "optB88-vdW": -1.32, "RPBE": 3.5}, {"member": "CN*, 8 in the cell, or 4.9 a nm²", "note": "Its own record lists doubts.", "rev-vdW-DF2": -2.75, "r²SCAN+rVV10": -2.58, "optB88-vdW": -3.04, "RPBE": -0.13}, {"member": "C2H5*, 9 in the cell, or 5.5 a nm²", "note": "On the lowest proposed path DFT found no saddle, and its start relaxed straight to the products. Its own record lists doubts. ", "r²SCAN+rVV10": -0.31, "optB88-vdW": 0.09, "RPBE": 4.64}, {"member": "CH3*, 12 in the cell, or 7.3 a nm²", "note": "The Ni–N distance is already 2.57 Å in the minimum before this saddle, as such a bond is stretched in the reactant too. Its own record lists doubts.", "rev-vdW-DF2": -0.68, "r²SCAN+rVV10": -1.17, "optB88-vdW": -0.91, "RPBE": 2.38}, {"member": "H*, 18 in the cell, or 11.0 a nm²", "note": "Its own record lists doubts.", "rev-vdW-DF2": -2.0, "r²SCAN+rVV10": -2.2, "optB88-vdW": -2.26, "RPBE": 0.55}, {"member": "Al*, 20 in the cell, or 12.2 a nm²", "note": "On the lowest proposed path DFT found no saddle, and its start relaxed straight to the products. Its own record lists doubts.", "rev-vdW-DF2": -4.11, "r²SCAN+rVV10": -4.48, "optB88-vdW": -4.21, "RPBE": -1.58}, {"member": "Ni*, 36 in the cell, or 21.9 a nm²", "note": "The reactants are still whole on both sides of this saddle, so it only changes how they're bound. Its own record lists doubts.", "rev-vdW-DF2": -4.1, "r²SCAN+rVV10": -4.78, "optB88-vdW": -4.22, "RPBE": -1.85}]}]}